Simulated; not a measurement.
{"formula": "NiRh4", "space_group": "Immm", "property": "Bader charges", "method": {"name": "r²SCAN, with Bader's analysis of the density", "program": "our DFT code", "known_error": "In our tests on over 100 crystals, our DFT code's and VASP's mean charges of an element differed by 0.01 e in the median, and by about 0.3 e at most, in perchlorates, where our DFT code's match a calculation with all the electrons."}, "notes": ["Sites are numbered by element in the order of the structure's list, and are given only where an element's atoms differ by 0.05 e or more.", "A Bader charge is not an oxidation state: in a salt it's usually smaller, and in an alloy it also counts how the atoms share the space.", "Our own script averages the atoms' charges, and gives any maximum of the density on a bond between two like atoms of a non-metal or metalloid to those atoms.", "Electrons between the atoms, as in an electride, count as an atom's unless the density has a maximum there.", "The remaining notes are on the crystal's structure and ground state.", "Another structure of this formula, one from Alexandria in space group I4/m, lies 5 meV per atom below the crystal.", "r²SCAN can give a metal moments that are too large, or that the real one lacks, and can choose the wrong order."], "structure": {"cell": {"a": 2.67, "b": 3.741, "c": 13.24}, "sites": [["Ni", "2a", 0, 0, 0], ["Rh", "4i", 0, 0, 0.1977], ["Rh", "4i", 0, 0, 0.4032]], "relaxed_in": "r²SCAN", "starting_structure": "a calculated one from the Alexandria database"}, "values": {"mean_charges_e": {"Ni": 0.23, "Rh": -0.06}, "charges_of_unlike_sites_e": {"Rh1": -0.03, "Rh2": -0.09}, "mean_basin_volumes_Å3": {"Ni": 10.5, "Rh": 13.9}}, "ground_state": {"method": "r²SCAN", "program": "our DFT code", "energy_above_hull_meV_per_atom": 30, "magnetic_order": "ferromagnetic"}, "run_times": {"this_property": ["Our DFT code, r²SCAN single point with Bader charges (5 atoms, 1,280 k-points, spin-polarised): 2.2 min on 4 vCPUs (Intel Xeon)."]}}